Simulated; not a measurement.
{"formula": "YH3", "space_group": "P-3c1", "property": "dielectric response", "method": {"name": "r²SCAN perturbation theory, at 0 K", "program": "dft", "known_error": "In our tests against measurements, in r²SCAN, electronic permittivities were typically 5% off (81 crystals)."}, "caution": "Some of these results are doubtful; see the notes after them.", "values": {"static_permittivity": null, "electronic_permittivity": null, "ionic_permittivity": null, "refractive_index": null, "principal_refractive_indices": null, "birefringence": null, "reflectance_below_the_gap": null, "electronic_polarisability_Å3_per_formula_unit": null, "static_permittivity_tensor": null, "electronic_permittivity_tensor": null, "born_charges_e": null, "infrared_active_frequencies_cm-1": null, "permittivity_that_each_adds": null, "other_optical_frequencies_cm-1": null, "highest_polar_longitudinal_frequency_cm-1": null}, "structure": {"cell": {"a": 6.333, "c": 6.608}, "sites": [["Y", "6f", 0.3374, 0, 0.25], ["H", "2a", 0, 0, 0.25], ["H", "4d", "1/3", "2/3", 0.1887], ["H", "12g", 0.0315, 0.3526, 0.9091]], "relaxed_in": "r²SCAN", "starting_structure": "a measured one, of the deuterated compound, from the Crystallography Open Database"}, "ground_state": {"method": "r²SCAN", "program": "dft", "energy_above_hull_meV_per_atom": 0, "magnetic_order": "none"}, "notes_on_the_results": {"notes": ["The numbers that follow are only as calculated, and are too unsure to count as results. In r²SCAN the gap is only 0.07 eV, under our limit of 0.1 eV, below which the response to a field may not be converged.", "Electronic permittivity ε∞, with the ions held: 6.88 in the plane of a and b and 6.53 along c, with a mean of 6.76. Well below the gap and above the vibrations, the mean gives a refractive index of 2.600, and the birefringence is 0.067, with the lower index for a field along c. The least direct gap is only 0.07 eV in r²SCAN, whose gaps are usually too narrow, so the electronic permittivity and the figures that grow with it may be too large. In our tests r²SCAN's ε∞ was 7% above measurement in GaAs, but 29% in Cu₂O, whose band edge has d states.", "Born charges in e, as means over directions: Y +3.34 (principal values +3.01, +3.45 and +3.56), H1 −1.04 (principal values −1.32, −1.32 and −0.49), H2 −1.05 (principal values −1.32, −1.32 and −0.51), H3 −1.15 (principal values −1.29, −1.19 and −0.97).", "The static permittivity is too unsure to count as a result. A vibration at Γ is imaginary, at 401i cm⁻¹, so in r²SCAN the crystal would distort, unless zero-point motion or heat holds it. The ions' response holds only at a minimum. Moving the atoms along the vibration at 401i cm⁻¹ would lower the space group to P321. From the electrons and the real vibrations alone, the static permittivity would be 17.1 in the plane of a and b and 13.3 along c, with a mean of 15.8. That leaves out a polar vibration that came out imaginary or at zero, so a real crystal's value may be far higher for a field along that vibration's dipole.", "Optical vibrations at Γ, without the longitudinal shift, run from 401i to 1379 cm⁻¹, and number 69. Other imaginary ones lie at 156i cm⁻¹. The lowest optical vibration's kinetic energy is 89% H and 11% Y, and the highest one's 100% H. With the field that a long polar wave brings, the highest frequency in any direction is 1407 cm⁻¹.", "By site, the lowest vibration's kinetic energy is 80% H3 and 11% Y.", "The remaining notes are on the crystal's structure and ground state.", "In r²SCAN, a gap as narrow as this crystal's is often half the real one, or less."]}, "run_times": {"this_property": ["r²SCAN DFPT Γ-point phonons, permittivity and Born charges with their ground state (24 atoms, 180 k-points, 7×7×7 k-mesh for the density and further k-points of its own for the field's response): 2.5 min on 16 vCPUs (Intel Xeon)."]}}